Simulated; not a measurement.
{"formula": "BaCaZnP2", "space_group": "Cmc2_1", "property": "point defect", "of": {"defect": "La on Ba's site"}, "method": {"name": "r²SCAN+rVV10 supercell at one k-point, searched from several starting structures in PBEsol, corrected for its size, and set against HSE06's band edges", "program": "VASP 6.6.1, with our DFT code for the band edges and the permittivity, and pydefect 0.10.1 for the correction"}, "notes": ["Charges from +1 to −1 were calculated, in a supercell of 50 atoms whose images lie 10.9 Å apart. There, at one mean-value k-point, away from Γ, VASP relaxed ten defect structures with PBEsol, and then, with r²SCAN+rVV10, the best at each charge that the defect held. A relaxation stops, often at its first step in the second functional, once it is predicted to gain under 4 meV more in the first or 8 meV in the second, and that gain is counted. One that runs out of steps may have up to 50 meV left. The size correction (after Kumagai and Oba) uses a static permittivity of 15.6 to 18.4 by axis.", "Only the nearest neighbours are listed, so longer bonds may be left out."], "caution": "Some of these results are doubtful; see the notes after them.", "structure": {"cell": {"a": 4.205, "b": 16.826, "c": 6.932}, "sites": [["Ba", "4a", 0, 0.2021, 0], ["Ca", "4a", 0, 0.0251, 0.2988], ["Zn", "4a", 0, 0.4114, 0.1404], ["P", "4a", 0, 0.1563, 0.5543], ["P", "4a", 0, 0.446, 0.5078]], "relaxed_in": "r²SCAN+rVV10", "starting_structure": "a calculated one from the Open Quantum Materials Database"}, "values": {"host_band_gap_eV": 1.19, "stable_charges": [1, 0], "transition_levels": [{"charges": "+1/0", "above_valence_band_eV": 1.18, "below_conduction_band_eV": 0.02, "kind": "shallow donor"}], "formation_energy_with_fermi_level_at_valence_band_top_eV": {"+1": -0.25, "0": 0.92}, "formation_energy_with_fermi_level_in_mid_gap_eV": 0.34, "growth_for_these_energies": {"favours_the_defect": "most", "chemical_potentials_from_elements_at_0_K_eV": {"La": -2.47, "Ba": -1.72}, "in_equilibrium_with": ["solid Ca₂ZnP₂ (structure by analogy)", "solid BaZn₁₃ from the Materials Project", "solid LaP from the Materials Project", "solid BaZn₂P₂ (structure by analogy)"]}}, "ground_state": {"method": "r²SCAN+rVV10", "program": "our DFT code", "energy_above_hull_meV_per_atom": 0, "magnetic_order": "none"}, "notes_on_the_results": {"notes": ["Aligned by the mean electrostatic potential, HSE06's valence-band top lies 0.23 eV below r²SCAN+rVV10's, and its conduction-band bottom 0.15 eV above r²SCAN+rVV10's, whose gap is 0.82 eV with the supercell's settings. Unless it is said below, a deep level stays put while those edges move, so its depth changes by that edge's shift.", "The level (+1/0) is shallow: no deeper state of its electron was found by a search that began in PBEsol, and a hydrogen-like model with a calculated band mass of 0.34 free-electron masses binds it by roughly 0.016 eV.", "At a charge of +1, it has 5 P at 2.94 to 3.16 Å, 1 Ca at 3.61 Å and 3 Zn at 3.63 to 3.74 Å, where Ba had 5 P at 3.18 to 3.26 Å, 1 Ca at 3.63 Å and 3 Zn at 3.65 to 3.78 Å.", "Where La has a partly filled d or f shell, its levels are less sure, since r²SCAN misplaces such a shell. At a charge of −1 the extra electrons spread widely from each of the search's usual starting structures that settled in PBEsol, whose conduction band lies too low. So four distorted starting structures were relaxed again at a k-point where that band lies 0.26 eV higher. None gave a settled structure with those electrons localised in the gap. A DX centre isn't ruled out.", "With the Fermi level less than 0.25 eV above the valence-band top its energy is below zero, so it would form until it had pushed the Fermi level back.", "The remaining notes are on the crystal's structure and ground state.", "At its size, the gap in r²SCAN+rVV10 is typically 20 to 40% too narrow, by our tests, and can be under half the real one."], "on_the_method": {"known_error": "Twenty donors' levels were 0.15 eV from measured ones on average, but the seven deeper than 0.1 eV were 0.4 off and the worst 1.4; formation energies were 0.5 eV off for Schottky and Frenkel pairs, nearly all in halides, and a like calculation of neutral oxygen vacancies was 0.8 eV off."}}, "run_times": {"this_property": ["Our DFT code, r²SCAN single point, 2 runs (10 atoms): 11 s (48 k-points) and 21 s (162 k-points) on 4 vCPUs (AMD EPYC).", "Our DFT code, r²SCAN single point with band energies (10 atoms, 135 k-points, bands at 99 k-points): 15 s on 16 vCPUs (AMD EPYC).", "Our DFT code, r²SCAN single point with band energies (10 atoms, 135 k-points, bands at 8 k-points): 18 s on 4 vCPUs (AMD EPYC).", "Our DFT code, HSE06 single point (10 atoms, 80 k-points): 99 s on 16 vCPUs (AMD EPYC).", "Our DFT code, r²SCAN single point with band energies (10 atoms, 135 k-points, bands at 4 k-points): 17 s on 4 vCPUs (AMD EPYC).", "Our DFT code, r²SCAN DFPT Γ-point phonons, permittivity and Born charges with their ground state (10 atoms, 135 k-points, further k-points of its own for the field's response): 72 s on 16 vCPUs (AMD EPYC).", "pydefect, finite-size charge corrections, 9 runs: 1 to 3 s each on 4 vCPUs, summing to 17 s.", "Its runs, timed or not, include those on the perfect crystal, and any on an element, but not those behind its hull of competing phases."]}}